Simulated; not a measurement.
{"film": "amorphous In₂O₃", "defect": "one added H", "method": "Plane-wave PAW DFT in VASP 6.6.1, with the potentials In_d, Ga_d_GW, Zn, O and H, at 450 eV, in a periodic amorphous cell of about 72 metal atoms, made self-consistent at the one k-point (¼, ¼, ¼). Each run begins with a rough one in PBEsol, which in a charged cell gives a BRMIX warning, as it starts from neutral atoms. Every run is a single point at a structure that r²SCAN relaxed in our DFT code, in a cell that a learned potential had quenched. A defect's structure is a minimum from a search about one site. It needn't be the lowest there, nor its charge the stable one. The cell has one defect for about 100 O, and a uniform background cancels any charge. Its O are matched to the perfect film's by the least movement, which also names any vacant site, and a distance from the defect is from the nearest of that site and its H. r²SCAN and LAK are meta-GGAs, and HSE06 is a screened hybrid. A quadrupole coupling, as NMR sees it, is C_Q = eQV_zz/h, where V_zz is the largest principal value in size of the electric field gradient at the nucleus, with the atoms at rest and no spin. η is that tensor's asymmetry, from 0 to 1, and near 1 the sign of C_Q means little. Q is 2.85783 for ²H, −25.58 for ¹⁷O, 772 for ¹¹⁵In, 107 for ⁷¹Ga and 122 for ⁶⁷Zn, in mb (Pyykkö, Mol. Phys. 116, 1328, 2018), the last good to 8%. The cores are frozen, so their polarisation is left out. The atoms described are any H, any hydroxyl's O, the nearest metal to any H on metal and, where electrons are trapped, the nearby metal or pair of metals whose spheres gain most s electrons in r²SCAN. Beside an H, those must also match the metals that hold the electrons in our DFT code. If that leaves no O or no metal, the most changed one is added, which is that within 4 Å whose 1s level the defect moves most, up or down. In, Ga and Zn count as bonded to O within 2.65, 2.35 and 2.5 Å, and to H within 2.45, 2.2 and 2.25, and H to O within 1.3.", "film's_making": "The film is modelled by 7 cubic, periodic and stoichiometric cells of 180 atoms, with no surface and no hydrogen of their own. A learned potential cooled each from a melt, at 30 K/ps from 1,900 to 700 K, at no pressure. Most compositions were cooled more slowly, but those like this one then tend to crystallise. 5 more of this film's cells were dropped for beginning to crystallise. r²SCAN relaxed the cells to zero pressure, though a cube keeps a shear stress of about 1 GPa, and aged them: it put a vacancy (neutral, and +2) or a proton at each O, or a hydride beside each metal atom, relaxed, undid that and relaxed again, and kept any form that was over 0.04 eV lower with no O–O or metal–metal bond. A wider search can still find lower ones. A sputtered or ALD film isn't made so, and its structure may differ.", "known_errors": "Against PySCF's r²SCAN with all electrons in 11 small molecules, the gradients at In, Ga and Zn were on average 10 to 12% too small with the usual potentials, and 2 to 4% with semicore ones, which free the next s and p shells. With either they were about 4% too small at O, and 3% too large at H. In four cells of amorphous InGaZnO₄, semicore potentials raised In's by 10%, Ga's by 9% and Zn's by 4%. No value here is corrected for that. In five defects' cells with the usual potentials, a cutoff of 600 eV or four k-points moved an element's in r²SCAN by under 1% on average. No larger cell was tried, and no second code has repeated a film.", "lab_check": "Against seven measured couplings of Zn, Ga and O in crystalline oxides and hydroxides, r²SCAN's median miss was 20%, which misses our bar of 15%, LAK's 20% and HSE06's 18%. r²SCAN's were 20 to 26% too small at three Ga, 43% at the one Zn, and up to 17% too large at three O. With semicore potentials, which we tried afterwards, its median miss was 18%. We found none at In or H, or in a film.", "series": "Quadrupole couplings: added H atoms in amorphous In₂O₃", "cell": {"name": "cell 1, site 159", "atoms_with_no_defect": "In72 O108", "side_Å": 13.46, "film's_density_g/cm³": 6.77}, "charge": "+1", "hydrogen_is": "a hydroxyl", "atoms_within_4_Å_of_the_defect_or_described_below,_by_their_numbers_in_this_cell,_xyz_in_Å": "H 180: 0.00 0.00 0.00; O 85: -0.71 0.03 0.70; O 116: 1.49 -0.45 -0.91; In 52: 0.66 0.15 2.49; In 32: -1.96 -1.74 -0.08; O 83: 0.26 1.95 -1.85; In 59: 0.34 2.83 0.04; O 159: 1.18 2.06 1.72; O 110: -2.62 0.17 -1.44; O 136: 1.56 -1.65 2.00; In 8: -2.75 1.18 0.49; O 165: -0.81 -2.51 -1.61; In 55: 2.58 -1.89 0.19; In 57: 0.91 -1.74 -2.53; In 14: 2.15 1.13 -2.15; In 17: -1.43 1.27 -2.94; O 88: -1.75 3.03 0.41; O 114: -1.70 -2.82 1.63; O 117: -3.43 -0.62 1.25; O 102: -0.75 -0.62 -3.79; O 122: -0.95 -0.58 3.78; O 109: 2.63 2.91 -0.70", "nuclei": [{"nucleus": "²H of atom 180", "is": "a hydroxyl's H", "neighbours_(and_how_many_O_each_metal_has)": "nearest O at 0.996 and 1.80 Å; its O has In at 2.25 Å (5 O), In at 2.30 Å (6 O), In at 2.35 Å (6 O)", "C_Q_MHz": {"r²SCAN": 0.207, "LAK": 0.205, "HSE06": 0.208}, "η": {"r²SCAN": 0.07, "LAK": 0.07, "HSE06": 0.07}}, {"nucleus": "¹⁷O of atom 85", "is": "a hydroxyl's O", "neighbours_(and_how_many_O_each_metal_has)": "In at 2.25 Å (5 O), In at 2.30 Å (6 O), In at 2.35 Å (6 O); H at 0.996 Å", "from_the_defect_Å": 1.0, "in_the_perfect_film": "In at 2.15 Å (6 O), In at 2.15 Å (5 O), In at 2.22 Å (6 O), In at 2.60 Å (5 O)", "moved_from_there_Å": 0.27, "in_the_perfect_film_in_r²SCAN": {"C_Q_MHz": 3.4, "η": 0.75}, "C_Q_MHz": {"r²SCAN": -4.77, "LAK": -5.08, "HSE06": -4.75}, "η": {"r²SCAN": 0.63, "LAK": 0.54, "HSE06": 0.68}}, {"nucleus": "¹¹⁵In of atom 8", "is": "the most changed metal within 4 Å", "neighbours": "O at 2.07, 2.10, 2.18, 2.20, 2.35 and 2.49 Å; nearest metal In at 2.94 Å", "from_the_defect_Å": 3.03, "in_the_perfect_film": "O at 2.10, 2.12, 2.15, 2.23, 2.27 and 2.29 Å; nearest metal In at 2.90 Å", "moved_from_there_Å": 0.17, "in_the_perfect_film_in_r²SCAN": {"C_Q_MHz": 173, "η": 0.96}, "C_Q_MHz": {"r²SCAN": -277, "LAK": -276, "HSE06": -290}, "η": {"r²SCAN": 0.53, "LAK": 0.53, "HSE06": 0.54}}], "other_atoms_within_4_Å": {"columns": "the atom (and its neighbours), its distance from the defect in Å, C_Q in MHz in the perfect film in r²SCAN, the same here in r²SCAN, LAK and HSE06, and η here in r²SCAN", "rows": ["O 116 (In3) 1.80 4.52 2.50 2.33 2.65 0.99", "In 52 (5 O) 2.58 149 165 162 174 0.81", "In 32 (6 O) 2.62 -182 -217 -215 -229 0.65", "O 83 (In3) 2.70 3.90 4.39 4.03 4.69 0.40", "In 59 (5 O) 2.85 -315 -247 -245 -262 0.80", "O 159 (In3) 2.93 4.58 4.90 4.44 5.24 0.42", "O 110 (In4) 2.99 -2.25 2.49 2.33 2.62 0.66", "O 136 (In3) 3.03 3.91 3.64 3.23 3.95 0.26", "O 165 (In3) 3.09 -2.29 -2.42 -2.19 -2.60 0.59", "In 55 (5 O) 3.20 241 226 223 239 0.46", "In 57 (6 O) 3.20 198 109 109 114 0.29", "In 14 (6 O) 3.25 237 258 255 270 0.83", "In 17 (6 O) 3.51 -164 -135 -134 -142 0.21", "O 88 (In4) 3.52 3.08 2.90 2.60 3.14 0.20", "O 114 (In3) 3.67 4.31 -3.98 -3.60 -4.26 0.98", "O 117 (In4) 3.70 4.03 2.60 2.39 2.78 0.36", "O 102 (In4) 3.91 2.00 -1.52 -1.37 -1.67 0.91", "O 122 (In4) 3.94 1.21 1.10 1.00 1.20 0.52", "O 109 (In5, was In4) 3.98 -1.36 -1.95 -1.81 -2.06 0.81"]}, "run_times": ["r²SCAN ground state, with core levels and field gradients, in VASP, 2 runs (180 to 181 atoms): 549 to 620 s each on 16 vCPUs (AMD EPYC, Intel Xeon).", "LAK ground state, with core levels and field gradients, in VASP (181 atoms): 910 s on 16 vCPUs (AMD EPYC).", "HSE06 ground state, with core levels and field gradients, in VASP (181 atoms): 3,023 s on 16 vCPUs (AMD EPYC)."]}